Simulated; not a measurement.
{"formula": "Sr2PdAl2", "space_group": "C2/c", "property": "plasma frequency and Fermi velocity", "method": {"name": "r²SCAN", "program": "The DFT code and BoltzTraP2 26.3.1", "known_error": "In our tests on 28 metals, its plasma frequencies missed the measured ones by 13% in the median and were mostly too high, most of all in the magnets Fe and FeSn, at 1.7 and 2.6 times the measured."}, "notes": ["BoltzTraP2 interpolated the bands from 608 irreducible k-points. The sums over the Fermi surface are at 300 K, without spin–orbit coupling. The plasma frequency is Drude's, unscreened. All electrons are taken to have one mean free path λ, which isn't calculated. Correlations that make electrons heavier are left out."], "values": {"plasma_frequency_eV": 2.61, "rms_fermi_velocity_1e5_m_per_s": 3.83, "resistivity_times_mean_free_path_1e-16_ohm_m2": 30.0, "lowest_plasma_frequency_eV": 2.03, "highest_plasma_frequency_eV": 3.31, "resistivity_times_mean_free_path_along_best_axis_1e-16_ohm_m2": 19.9, "resistivity_times_mean_free_path_along_worst_axis_1e-16_ohm_m2": 43.5}, "structure": {"cell": {"a": 9.795, "b": 7.441, "c": 7.599, "beta": 101.52}, "sites": [["Sr", "8f", 0.1952, 0.0477, 0.2943], ["Pd", "4e", 0, 0.3913, 0.25], ["Al", "8f", 0.0299, 0.3207, 0.936]], "relaxed_in": "r²SCAN", "starting_structure": "a calculated one from the Alexandria database"}, "ground_state": {"method": "r²SCAN", "program": "dft", "energy_above_hull_meV_per_atom": 37, "magnetic_order": "none"}, "notes_on_the_results": {"notes": ["The plasma frequency is 3.31 eV at 6° from c, 2.31 along b and 2.03 at 6° from the normal to the bc plane, with a root mean square of 2.61. On their own k-mesh, these sums have 0.48 states per eV and atom at the Fermi level.", "The resistivity times λ is 19.9 × 10⁻¹⁶ Ω m² at 7° from c, 37.3 along b and 43.5 at 7° from the normal to the bc plane, with a harmonic mean of 30.0."]}, "run_times": {"this_property": ["r²SCAN single point with band energies, 5 runs (10 atoms, 192 k-points): from 11 s (bands at 88 k-points) to 24 s (bands at 320 k-points) on 16 vCPUs (AMD EPYC), summing to 97 s.", "BoltzTraP2, band interpolation and Boltzmann transport, 3 runs (10 atoms, 5 bands): from 3 s (88 irreducible k-points) to 4 s (608 irreducible k-points) on 4 vCPUs (AMD EPYC), summing to 10 s.", "Together these used 27 vCPU-minutes."]}}